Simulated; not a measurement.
{"formula": "VRh", "space_group": "Cmmm", "property": "vacancy", "of": {"defect": "V vacancy", "charge": 0}, "method": {"name": "r²SCAN supercell, relaxed in a fixed cell", "program": "dft", "known_error": "In 25 pure metals the vacancy's energy was 0.3 eV from the measured one on average and up to 1.1 eV off; no alloy or metallic compound was checked, and of magnetic compounds only two oxides, whose O vacancies were 0.3 and 0.9 eV too high."}, "notes": ["Those differ slightly, which adds to the error of any difference between the runs, and can by itself fail a check.", "It is in an antiferromagnetic supercell of 64 atoms that repeats every 10.4 Å.", "In the compound the chemical potential of V is at most its element's, and wherever it is lower, the vacancy costs less by as much."], "caution": "The crystal's structure or ground state is in some doubt; see the notes after the results.", "values": {"formation_energy_with_its_atom_put_in_its_element_eV": 2.09, "the_same_with_no_atom_moved_eV": 2.51, "element_as": "bcc V (space group Im-3m)", "change_of_net_moment_muB": 2.9}, "structure": {"cell": {"a": 5.744, "b": 6.7, "c": 2.793}, "sites": [["V", "4g", 0.2055, 0, 0], ["Rh", "4j", 0, 0.2836, 0.5]], "relaxed_in": "r²SCAN", "starting_structure": "a calculated one from the Materials Project"}, "ground_state": {"method": "r²SCAN", "program": "dft", "energy_above_hull_meV_per_atom": 0, "magnetic_order": "antiferromagnetic", "kind_of_order_is_decided_in_this_method": false}, "notes_on_the_results": {"notes": ["Relaxing moves the nearest atoms: 3 V by 0.12 to 0.24 Å inwards; 8 Rh by 0.01 Å inwards on average.", "A learned potential (PET-OMat) gave DFT its first guess, and found no other low minimum by pushing the atoms around this vacancy.", "The remaining notes are on the crystal's structure and ground state.", "The magnetic order is undecided, since the lowest states are too close to rank with confidence. DFT often gives a metal weak moments that the real one lacks, so this one's may not be real."]}, "run_times": {"this_property": ["The learned potential PET-OMat, relaxations of a supercell with a vacancy (63 atoms, 1 defect position): 22 s on 16 vCPUs (AMD EPYC).", "r²SCAN relaxation in a fixed cell, with its SCF unconverged (63 atoms, 16 k-points, spin-polarised): 16 min on 16 vCPUs (AMD EPYC).", "r²SCAN relaxation in a fixed cell (63 atoms, 16 k-points, spin-polarised, 4 steps): 37 min on 32 vCPUs (AMD EPYC).", "r²SCAN single point, 3 runs (spin-polarised): from 16 s (4 atoms, 3,072 k-points) to 7.1 min (63 atoms, 192 k-points) on 16 vCPUs (AMD EPYC), summing to 9.5 min.", "r²SCAN single point (4 atoms, 256 k-points, spin-polarised): 11 s on 4 vCPUs (AMD EPYC).", "r²SCAN relaxation in a fixed cell (64 atoms, 16 k-points, spin-polarised, 5 steps): 2.1 min on 16 vCPUs (AMD EPYC).", "Together these used 27 vCPU-hours.", "Its runs, timed or not, include those on the perfect crystal, but not any shared ones behind its element's energy."]}}